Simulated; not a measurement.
{"formula": "RbNbOCl4", "space_group": "C2", "property": "relaxed structure and formation energy", "method": {"name": "r²SCAN+rVV10", "program": "dft"}, "notes": ["The hull is built from a list of measured and predicted phases of these elements, in the same method. Most of those were relaxed by a learned potential and then loosely by DFT, which in a few left the potential's cell as it was.", "In our tests the cohesive energies of 22 transition metals missed by 0.4 eV per atom on average, and a compound carries its elements' errors in proportion.", "A label such as Cl1 counts that element's sites, in the structure's order.", "The formation energy is relative to bcc Rb, bcc Nb, O₂ molecules and Cl₂ molecules.", "Our list of phases has no other structure of this formula, so none was compared.", "The gap of a halide in r²SCAN+rVV10 is typically 25 to 35% too narrow, by our tests."], "values": {"formation_energy_eV_per_atom": -2.117, "energy_above_hull_meV_per_atom": 2, "cohesive_energy_eV_per_atom": 4.36, "band_gap_eV": 2.85, "gap_is_direct": false, "least_direct_gap_eV": 2.9, "density_g_per_cm3": 3.25, "volume_Å3_per_atom": 24.51, "magnetic_order": "none", "dimensions_of_bonding": 3, "is_polar": true, "nearest_neighbours_Å": {"Nb–O": 1.75, "Nb–Cl": 2.38, "Rb–Cl": 3.26}, "neighbours": {"Rb": "10 Cl (8 at 3.26 to 3.38 and 2 at 3.98 Å) and 2 O at 3.73 Å [distorted RbCl₁₀O₂ cuboctahedron]", "Nb": "2 O at 1.75 and 2.28 Å and 4 Cl (2 at 2.38 and 2 at 2.40 Å) [NbO₂Cl₄ octahedron, uneven bonds, angles 83 to 97°]", "O": "2 Nb at 1.75 and 2.28 Å (180° apart) and 2 Rb at 3.73 Å", "Cl1": "1 Nb at 2.38 Å and 2 Rb at 3.26 and 3.30 Å", "Cl2": "1 Nb at 2.40 Å and 3 Rb (1 at 3.35, 1 at 3.38 and 1 at 3.98 Å)"}, "lowest_mixture_of_other_formulas": [{"formula": "Rb2Nb3O5Cl7", "space_group": "C2/c", "share_of_atoms": 0.486, "formation_energy_eV_per_atom": -2.375, "structure_is_from": "the Materials Project"}, {"formula": "RbNbCl6", "space_group": "C2/c", "share_of_atoms": 0.457, "formation_energy_eV_per_atom": -1.826, "structure_is_from": "the Materials Project"}, {"formula": "RbCl", "space_group": "Pm-3m", "share_of_atoms": 0.057, "formation_energy_eV_per_atom": -2.282, "structure_is_from": "the Materials Project"}], "energy_above_that_mixture_meV_per_atom": 2}, "structure": {"cell": {"a": 12.056, "b": 4.034, "c": 7.468, "beta": 109.17}, "sites": [["Rb", "2a", 0, 0, 0], ["Nb", "2b", 0, 0.5659, 0.5], ["O", "2b", 0, 1.0005, 0.5], ["Cl", "4c", 0.1424, 0.493, 0.3449], ["Cl", "4c", 0.1508, 0.4944, 0.802]], "relaxed_in": "r²SCAN+rVV10", "before_relaxation": {"source": "a calculated one, made by putting other elements into a structure from the Materials Project or the Crystallography Open Database and relaxing it with the learned potential PET-OMat", "space_group": "C2", "cell": {"a": 13.471, "b": 4.155, "c": 7.668, "beta": 107.19}, "sites": [["Rb", "2a", 0, 0, 0], ["Nb", "2b", 0, 0.5653, 0.5], ["O", "2b", 0, 0.9939, 0.5], ["Cl", "4c", 0.13, 0.4887, 0.3453], ["Cl", "4c", 0.1319, 0.4913, 0.7901]]}}, "notes_on_the_results": {"notes": ["DFT reaches this structure both by itself and after a learned potential has taken the relaxation's first steps. No distortion of lower symmetry was looked for, except any that an order of spins or orbitals brings, so the crystal may be unstable against one.", "Through its 2 O and 4 Cl, Nb shares corners with 2 Nb (Nb–O–Nb 180°). That count leaves out Rb.", "The crystal's strongest bonds, judged by their lengths, formed layers before its relaxation, and now form a three-dimensional network. A bond that joins them, Rb–Cl, has shortened from 4.74 to 3.98 Å.", "The RbCl in the mixture lies 5 meV per atom below its usual form, which is in space group Fm-3m (COD 9009736).", "No moments survive from a start with parallel spins.", "The band gap is indirect, from a point near k = (0, 0.55, 0) to the zone-boundary point k = (1, 0, 0). The least direct gap lies at the zone-boundary point k = (1, 0, 0). Here k is in the reciprocal axes of the conventional cell."], "on_the_method": {"known_error": "On compounds with a large volume per atom in our tests, it missed measured formation enthalpies by 0.06 eV per atom and volumes by 1.7% on average. Its competing phases and elements may have used any of our builds. Put on one zero, their energies agreed within 0.13 meV per atom in nine of ten, but about one magnetic run in fifty ended in another state."}}, "run_times": {"relaxation_and_ground_state": ["r²SCAN+rVV10 single point, 2 runs (7 atoms, 60 k-points, spin-polarised): 22 to 25 s each on 4 vCPUs (Intel Xeon).", "r²SCAN+rVV10 relaxation, 3 runs (7 atoms): from 12 s (36 k-points, 2 steps) to 35 s (60 k-points, 8 steps) on 4 vCPUs (Intel Xeon), summing to 72 s.", "r²SCAN+rVV10 relaxation (7 atoms, 240 k-points, 2 steps): 6 s on 16 vCPUs (AMD EPYC).", "r²SCAN+rVV10 single point with band energies, 3 runs (7 atoms, 60 k-points): from 12 s (bands at 15 k-points) to 38 s (bands at 107 k-points) on 4 vCPUs (Intel Xeon), summing to 67 s.", "Together these used 14 vCPU-minutes."]}}